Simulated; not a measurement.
{"material": "amorphous SiO₂/largely crystalline HfO₂ with an oxide layer of 75% Pm and 25% Ce", "family": "dipole layers between amorphous silica and largely crystalline hafnia", "design": {"dopant": "Ce", "codopant": "Pm", "share": 75}, "added_cations_1e14_per_cm2": {"Ce": 1.81, "Pm": 5.44}, "method": "Learned potentials made this structure. NEP89 quenched the two films, and PET-MAD relaxed them, and then, with every mass set to 25 u, melted the middle of the stack at 5000 K, held it at 3200 K for 4.5 ps, cooled it to 1400 K in 9 ps and then to 100 K, and relaxed it. r²SCAN in our DFT code at 500 eV (PAW, Γ point, dipole correction) then relaxed it for up to 12 steps, towards 0.12 eV/Å. Atoms tagged 0 stayed where the potentials put them, and those tagged 2 moved as one body. The undoped stacks' and crystalline oxides' values were calculated beforehand in our DFT code, with the same PAW files. A threshold shift is the vacuum step of a blank, which is the same stack with a layer of HfO₂, less this stack's. The learned potential is poor for open 4f shells, so it melted La in place of Pm, and only the DFT relaxation tells the two apart. There Pm is trivalent, with its 4f electrons held in the core, so their levels are left out of the gap.", "check_against_measurements": "This method missed its check: for six elements, differences between mean shifts were 0.32 V off, where 0.25 was allowed and predicting no change gives 0.44. That supports a large change's direction, and not its size. The other quantities are unchecked. No measured shift was compared for Ce. No measured shift was compared for Pm.", "limits": "There is no silicon channel, gate metal or fixed charge, and the layer was put at the interface by hand. The potentials have no explicit long-range electrostatics. PET-MAD's energies favour large dipoles more than r²SCAN's do, so it probably exaggerates differences between layers. The slab's free faces can set its gap. The melt's height is fixed by an assumed volume for each oxide, which the added thickness mostly repeats.", "note": "This is one small glass. Its step scatters from glass to glass by 0.6 to 1.2 V, depending on the layer, so only the mean of many is a prediction. A state's shares are as our DFT code divides it among the atoms, and another division would give other shares.", "caution": "Some of these results are doubtful; see the notes after them.", "zero_of_the_shifts": "The blank only adds HfO₂ to HfO₂, which should shift nothing, yet its vacuum step lies 0.26 ± 0.05 V from that of the stack with no layer, for an unknown cause. So the zero of these shifts is unsure by about that much, and those from the blank were mostly more negative than the measured ones.", "threshold_shift_of_all_cells_V": {"mean": -0.546, "standard_error": 0.064, "cells": 127, "mean_from_the_stack_with_no_layer": -0.279}, "r2SCAN": {"vacuum_step_hafnia_less_silica_eV": -1.387, "slab_gap_eV": 2.056, "highest_filled_state_shares": {"Si": 0.01, "O": 0.92, "Hf": 0.01, "Ce": 0.05, "Pm": 0.02}, "lowest_empty_state_shares": {"Si": 0.0, "O": 0.04, "Hf": 0.0, "Ce": 0.96, "Pm": 0.0}, "threshold_shift_V": -0.008, "largest_force_left_eV_per_angstrom": 0.112, "dopants": {"Ce": {"effective_coordination_number": 4.82, "oxygen_bond_angstrom": 2.215, "share_of_its_oxygens_on_Si": 0.27, "share_of_its_oxygens_on_Hf": 0.55}, "Pm": {"effective_coordination_number": 5.58, "oxygen_bond_angstrom": 2.401, "share_of_its_oxygens_on_Si": 0.64, "share_of_its_oxygens_on_Hf": 0.36}}, "Si_O_Si_bridges": 39, "oxygens_on_one_Si": 18, "O_O_bonds": 0}, "structure_from_the_learned_potentials": {"cell_angstrom": [10.5, 10.5, 29.0], "elements": "Si O O Si O O O O O O O O O O Si O O O O Si O Si O Si O O O Si O O Si O Si Si O O O O O Si O O Si Si Si Si Si O O O O O O Si Si O O O Si Si Si Si O O O O O O Si Si O O O O Hf O O Hf Hf O O Hf O O O O O Hf Hf O O Hf Hf O O Hf O O O O O Hf O O O Hf Hf Hf O O Hf O O O Hf O O O O O O O O Hf O Hf Hf Hf Hf O O O O O O O O Hf Hf Hf Hf O O O O Ce Ce O O Pm O O Pm O O O Pm O O Pm Pm O O Pm O", "tags": "100111110011010010000000101011011001100100010100000110010011110011111001221221222221111112221121211121212221121212221122112211212111221212221111111111111111111111111", "positions_angstrom": [[5.502, 4.896, 9.626], [6.033, 1.217, 6.116], [3.886, 8.082, 8.432], [3.084, 3.155, 10.927], [1.681, 0.319, 11.332], [2.025, 4.159, 11.561], [10.199, 0.537, 9.54], [6.64, 3.793, 9.672], [4.447, 2.524, 7.843], [1.002, 2.716, 5.079], [3.582, 2.106, 12.065], [10.203, 1.96, 11.923], [8.086, 0.843, 7.802], [1.652, 7.631, 9.639], [3.244, 1.565, 8.372], [6.092, 9.52, 7.648], [0.712, 1.548, 18.23], [9.304, 9.105, 7.851], [6.905, 5.936, 5.845], [1.547, 9.244, 5.683], [5.449, 5.414, 8.095], [9.769, 4.477, 8.312], [0.288, 3.91, 7.212], [2.596, 6.413, 5.806], [8.034, 8.025, 12.237], [10.462, 9.365, 5.404], [8.008, 9.718, 10.004], [6.982, 0.121, 6.818], [3.188, 6.492, 16.29], [4.116, 4.238, 10.242], [2.14, 1.703, 5.694], [7.625, 2.009, 11.213], [2.668, 8.029, 16.41], [4.805, 9.402, 8.619], [7.857, 9.764, 5.75], [9.096, 3.359, 9.261], [1.643, 4.137, 14.66], [8.753, 5.523, 7.622], [1.642, 5.239, 5.208], [2.742, 0.758, 12.517], [5.622, 3.816, 5.943], [9.032, 7.354, 5.787], [8.516, 5.862, 6.058], [8.778, 8.77, 11.075], [4.952, 2.414, 6.292], [0.128, 0.654, 11.118], [9.152, 8.893, 6.216], [4.192, 6.049, 5.787], [2.104, 0.169, 5.142], [2.278, 7.878, 5.101], [9.487, 4.816, 5.197], [2.656, 2.164, 9.719], [0.862, 6.538, 11.802], [5.515, 5.344, 6.459], [2.284, 7.912, 8.183], [5.146, 9.482, 10.239], [2.138, 6.531, 7.361], [2.01, 1.713, 7.33], [8.917, 10.36, 8.81], [0.388, 6.755, 10.272], [8.482, 6.147, 15.341], [7.98, 3.398, 10.485], [3.814, 0.082, 8.21], [1.738, 9.137, 7.287], [0.13, 5.421, 9.39], [9.608, 7.715, 10.185], [5.658, 6.1, 10.674], [6.301, 10.275, 12.718], [5.168, 9.439, 11.91], [0.465, 4.179, 5.622], [3.65, 2.209, 5.345], [5.14, 7.924, 12.514], [7.306, 10.064, 23.854], [2.058, 3.052, 23.872], [10.486, 6.466, 18.23], [2.058, 10.057, 23.86], [4.501, 6.55, 23.921], [2.286, 8.435, 19.766], [5.93, 3.053, 22.38], [9.745, 3.056, 23.918], [7.305, 3.06, 23.848], [0.685, 10.058, 22.388], [9.747, 6.56, 23.912], [5.999, 3.082, 20.25], [6.749, 8.967, 17.887], [3.244, 2.721, 19.406], [0.887, 3.128, 20.314], [7.957, 2.893, 16.144], [7.314, 4.659, 19.739], [2.058, 6.56, 23.87], [4.501, 3.047, 23.916], [0.687, 3.059, 22.397], [2.417, 4.666, 19.77], [6.914, 1.516, 15.116], [10.07, 4.807, 22.102], [7.475, 8.416, 19.722], [2.094, 8.305, 21.908], [9.32, 7.943, 18.983], [6.05, 9.992, 20.248], [9.81, 3.456, 16.753], [7.342, 8.307, 21.903], [10.004, 3.227, 18.701], [10.069, 8.309, 22.096], [1.284, 6.586, 20.094], [2.097, 4.81, 21.915], [8.6, 8.308, 23.485], [3.35, 1.3, 23.493], [4.888, 9.685, 18.429], [3.942, 9.063, 16.661], [7.344, 4.815, 21.899], [1.932, 1.29, 19.816], [4.501, 10.05, 23.918], [1.136, 4.715, 18.235], [9.747, 10.058, 23.911], [8.597, 1.308, 23.482], [7.341, 1.308, 21.896], [10.467, 10.241, 16.221], [6.802, 3.842, 17.877], [10.069, 1.311, 22.098], [4.814, 1.301, 22.097], [6.682, 6.561, 20.121], [9.372, 6.138, 13.959], [4.819, 4.804, 22.105], [3.35, 8.3, 23.494], [9.301, 2.532, 14.46], [4.85, 3.24, 18.22], [8.597, 4.807, 23.485], [3.365, 4.856, 15.222], [5.931, 10.053, 22.386], [3.1, 10.364, 19.129], [8.529, 10.275, 19.823], [8.527, 2.942, 20.041], [2.094, 1.312, 21.908], [4.818, 8.301, 22.103], [1.975, 0.969, 13.898], [7.307, 6.559, 23.864], [4.042, 3.432, 16.415], [0.688, 6.558, 22.393], [5.936, 6.554, 22.39], [3.353, 4.801, 23.498], [7.221, 1.35, 19.622], [4.122, 8.064, 19.377], [4.161, 4.996, 18.992], [5.567, 1.218, 18.294], [9.149, 5.177, 19.01], [8.096, 1.199, 13.157], [9.835, 10.121, 18.084], [0.871, 9.988, 20.232], [4.34, 5.368, 13.567], [10.267, 8.506, 14.161], [9.559, 6.643, 16.466], [8.439, 1.552, 17.87], [0.02, 4.288, 12.811], [7.656, 4.754, 15.379], [3.747, 10.003, 12.487], [1.596, 8.032, 17.79], [6.865, 6.157, 12.758], [9.812, 9.859, 11.858], [8.363, 4.515, 11.613], [3.407, 6.353, 11.749], [0.93, 2.003, 15.625], [8.509, 9.95, 14.41], [7.359, 7.315, 15.057], [6.441, 9.432, 15.125], [1.779, 8.318, 15.107]]}, "structure_after_r2SCAN": {"cell_angstrom": [10.5, 10.5, 29.0], "elements": "Si O O Si O O O O O O O O O O Si O O O O Si O Si O Si O O O Si O O Si O Si Si O O O O O Si O O Si Si Si Si Si O O O O O O Si Si O O O Si Si Si Si O O O O O O Si Si O O O O Hf O O Hf Hf O O Hf O O O O O Hf Hf O O Hf Hf O O Hf O O O O O Hf O O O Hf Hf Hf O O Hf O O O Hf O O O O O O O O Hf O Hf Hf Hf Hf O O O O O O O O Hf Hf Hf Hf O O O O Ce Ce O O Pm O O Pm O O O Pm O O Pm Pm O O Pm O", "tags": "100111110011010010000000101011011001100100010100000110010011110011111001221221222221111112221121211121212221121212221122112211212111221212221111111111111111111111111", "positions_angstrom": [[5.492, 4.831, 9.589], [6.033, 1.217, 6.116], [3.886, 8.082, 8.432], [3.065, 3.14, 10.898], [1.756, 0.208, 11.243], [2.013, 4.162, 11.51], [10.244, 0.493, 9.485], [6.583, 3.684, 9.641], [4.447, 2.524, 7.843], [1.002, 2.716, 5.079], [3.601, 2.08, 12.006], [10.301, 1.907, 11.818], [8.086, 0.843, 7.802], [1.692, 7.586, 9.647], [3.244, 1.565, 8.372], [6.092, 9.52, 7.648], [0.734, 1.502, 17.777], [9.304, 9.105, 7.851], [6.905, 5.936, 5.845], [1.547, 9.244, 5.683], [5.449, 5.414, 8.095], [9.769, 4.477, 8.312], [0.288, 3.91, 7.212], [2.596, 6.413, 5.806], [8.039, 7.918, 12.111], [10.462, 9.365, 5.404], [8.024, 9.7, 9.982], [6.982, 0.121, 6.818], [3.262, 6.304, 15.956], [4.082, 4.228, 10.195], [2.14, 1.703, 5.694], [7.694, 1.846, 11.051], [2.74, 7.845, 15.98], [4.805, 9.402, 8.619], [7.857, 9.764, 5.75], [9.073, 3.332, 9.201], [1.574, 4.021, 14.399], [8.753, 5.523, 7.622], [1.642, 5.239, 5.208], [2.788, 0.7, 12.438], [5.622, 3.816, 5.943], [9.032, 7.354, 5.787], [8.516, 5.862, 6.058], [8.795, 8.7, 10.988], [4.952, 2.414, 6.292], [0.209, 0.582, 11.047], [9.152, 8.893, 6.216], [4.192, 6.049, 5.787], [2.104, 0.169, 5.142], [2.278, 7.878, 5.101], [9.487, 4.816, 5.197], [2.615, 2.157, 9.701], [0.87, 6.522, 11.795], [5.515, 5.344, 6.459], [2.284, 7.912, 8.183], [5.182, 9.448, 10.21], [2.138, 6.531, 7.361], [2.01, 1.713, 7.33], [8.925, 10.364, 8.794], [0.416, 6.722, 10.26], [8.455, 6.05, 15.024], [7.952, 3.291, 10.41], [3.814, 0.082, 8.21], [1.738, 9.137, 7.287], [0.141, 5.366, 9.419], [9.642, 7.676, 10.086], [5.654, 6.046, 10.618], [6.36, 10.099, 12.64], [5.176, 9.33, 11.853], [0.465, 4.179, 5.622], [3.65, 2.209, 5.345], [5.101, 7.813, 12.434], [7.37, 9.976, 23.405], [2.122, 2.965, 23.422], [10.527, 6.37, 17.839], [2.122, 9.97, 23.41], [4.565, 6.462, 23.471], [2.298, 8.363, 19.308], [5.994, 2.965, 21.931], [9.809, 2.969, 23.468], [7.369, 2.973, 23.398], [0.749, 9.971, 21.938], [9.811, 6.472, 23.462], [6.035, 2.993, 19.813], [6.777, 8.872, 17.428], [3.293, 2.627, 19.02], [0.939, 3.034, 19.885], [7.941, 2.826, 15.809], [7.337, 4.594, 19.304], [2.122, 6.472, 23.421], [4.565, 2.96, 23.466], [0.751, 2.972, 21.947], [2.473, 4.576, 19.337], [6.926, 1.433, 14.813], [10.134, 4.72, 21.653], [7.528, 8.325, 19.271], [2.158, 8.218, 21.459], [9.375, 7.881, 18.559], [6.099, 9.898, 19.798], [9.771, 3.498, 16.423], [7.406, 8.22, 21.454], [10.037, 3.17, 18.323], [10.133, 8.221, 21.647], [1.318, 6.504, 19.67], [2.161, 4.723, 21.466], [8.664, 8.22, 23.036], [3.414, 1.213, 23.044], [4.905, 9.595, 18.004], [4.036, 8.86, 16.227], [7.408, 4.728, 21.45], [1.965, 1.198, 19.352], [4.565, 9.963, 23.469], [1.181, 4.632, 17.823], [9.811, 9.97, 23.462], [8.661, 1.22, 23.033], [7.405, 1.221, 21.447], [10.669, 10.122, 15.824], [6.814, 3.78, 17.454], [10.133, 1.224, 21.649], [4.878, 1.214, 21.647], [6.703, 6.488, 19.694], [9.372, 6.074, 13.674], [4.883, 4.716, 21.656], [3.414, 8.212, 23.044], [9.35, 2.407, 14.232], [4.875, 3.12, 17.823], [8.661, 4.72, 23.036], [3.346, 4.667, 14.895], [5.995, 9.966, 21.936], [3.07, 10.283, 18.535], [8.571, 10.182, 19.373], [8.544, 2.867, 19.622], [2.158, 1.225, 21.459], [4.882, 8.214, 21.653], [2.014, 0.9, 13.801], [7.371, 6.472, 23.415], [4.01, 3.228, 16.05], [0.752, 6.471, 21.944], [6.0, 6.466, 21.941], [3.417, 4.714, 23.049], [7.262, 1.257, 19.196], [4.154, 8.032, 19.018], [4.21, 4.903, 18.564], [5.604, 1.12, 17.889], [9.185, 5.123, 18.657], [8.148, 0.996, 13.004], [9.839, 10.05, 17.592], [0.92, 9.914, 19.795], [4.389, 5.2, 13.297], [10.288, 8.31, 13.883], [9.524, 6.61, 16.119], [8.468, 1.463, 17.454], [-0.009, 4.213, 12.627], [7.648, 4.647, 14.959], [3.821, 9.978, 12.455], [1.661, 7.884, 17.348], [6.838, 6.051, 12.591], [9.871, 9.766, 11.788], [8.295, 4.391, 11.566], [3.429, 6.258, 11.615], [0.872, 1.969, 15.344], [8.538, 9.731, 14.343], [7.249, 7.125, 14.772], [6.454, 9.206, 14.87], [1.859, 8.07, 14.663]]}, "notes_on_the_results": {"known_limit": "Where our DFT code holds a lanthanide's 4f shell in the core, it uses pslibrary's PAW files with an added f projector. That projector was set by agreement with VASP, so a repeat in VASP isn't wholly independent. "}, "run_times": ["melt and quench of 2 cells with the learned potential PET-MAD, 64 runs (165 atoms): 2,588 to 6,067 s each on 4 vCPUs (AMD EPYC, Intel Xeon).", "r²SCAN relaxation in our DFT code, 128 runs (165 atoms): 529 to 2,604 s each on 16 vCPUs (AMD EPYC, Intel Xeon).", "HSE06 single point in our DFT code, 4 runs (165 atoms): 817 to 1,322 s each on 16 vCPUs (AMD EPYC, Intel Xeon)."]}